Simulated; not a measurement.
{"formula": "Hf3Al3N", "space_group": "Fd-3m", "property": "dilute substitutional solute", "of": {"solute": "Sn"}, "method": {"name": "r²SCAN supercell, relaxed in a fixed cell and corrected for its strain", "program": "dft", "known_error": "In pure non-magnetic metals, plain r²SCAN missed 22 measured heats of solution by 0.13 eV on average and up to 0.5, 32 changes of volume by 0.6 Å³ and up to 3.8, with transition metals' the worst, and 18 bindings with a vacancy by 0.07 eV and up to 0.2, and all three heats at saturation were 0.3 to 0.7 eV too high; no compound was checked."}, "notes": ["One atom of Sn took the place of one of Al or Hf or N in a supercell of 56 atoms that repeats every 8.6 Å, and the atoms were relaxed in the fixed cell. Each of four unlike sites was calculated.", "An element's sites are numbered in the order in which the structure lists them.", "The values leave out spin–orbit coupling."], "caution": "Some of these results are doubtful; see the notes after them.", "structure": {"origin_choice": 2, "cell": {"a": 12.12}, "sites": [["Hf", "48f", 0.4406, 0.125, 0.125], ["Al", "16c", 0, 0, 0], ["Al", "32e", 0.2105, 0.2105, 0.2105], ["N", "16d", 0.5, 0.5, 0.5]], "relaxed_in": "r²SCAN", "starting_structure": "a calculated one from the Alexandria database"}, "values": {"replaces": "Al", "site": ["Al", "32e", 0.2105, 0.2105, 0.2105], "heat_of_solution_from_its_element_eV": 0.48, "chemical_potential_of_the_replaced_atom_for_that_heat_from_its_element_eV": -0.55, "heat_of_solution_at_saturation_eV": 0.95, "change_of_volume_Å3_per_solute_atom": 5.2}, "ground_state": {"method": "r²SCAN", "program": "dft", "energy_above_hull_meV_per_atom": 37, "magnetic_order": "none"}, "notes_on_the_results": {"notes": ["Its heat of solution on Al2 is 0.48 eV, counted from grey Sn (space group Fd-3m). By these energies the host lies above a mixture of other phases, and so can't grow in equilibrium. The conditions that those would set stand in for its growth, with a chemical potential, counted from the element at 0 K, of −0.55 eV for Al. The heat would be 0.67 eV on Al1, 3.19 eV on Hf and 4.33 eV on N. At saturation the heat on Al2 is 0.95 eV, with chemical potentials, counted from the elements at 0 K, of −0.47 eV for Sn and −0.55 eV for Al, in equilibrium with solid HfAl₂ from the Materials Project, solid HfN from OQMD, solid Hf₃AlN from the Materials Project and solid Hf₅AlSn₃ (structure by analogy). That heat depends on how stable solid HfN and solid Hf₅AlSn₃ really are, for which only a predicted structure was used. The higher the heat at saturation, the less dissolves. The host lies 37 meV per atom above its competing phases of other formulas, and is taken as level with them for the chemical potentials, which is a convention: setting them by the host and some of those phases could move a heat by many times that much. r²SCAN puts grey tin about 0.1 eV too low beside the metal, which raises a heat that is counted from it.", "With the Sn on Al2, relaxing moves the nearest atoms: 6 Al by 0.06 Å outwards on average; 6 Hf by 0.04 Å outwards on average. The Sn stays on the site, and as nearest neighbours has 6 Al at 2.74 to 3.00 Å and 6 Hf at 2.87 to 3.18 Å. By the cell's stress and the host's bulk modulus, each atom of Sn would swell the crystal by 5.2 Å³, or 33% of a mean atom's volume. This state has no moments, and no run started with one on the solute.", "On Al1 the Sn would change the volume by +5.6 Å³, and has 6 Al at 2.73 Å and 6 Hf at 3.17 Å. On Hf it would change the volume by +3.7 Å³, and has 2 N at 2.46 Å and 2 Al at 2.82 Å. On N it would change the volume by +27.7 Å³, ends 0.72 Å off the site, and has 6 Hf at 2.58 to 2.87 Å.", "No site between the atoms was calculated. Each cell was relaxed again after the Sn had been pushed 0.3 Å off its place, so that no symmetry could hold it. That lowered the cell's energy by 0.05 eV for the lone Sn on N, and the results above are for that form. A lower form may still have been missed. Zero-point motion and the entropy of vibrations are left out."]}, "run_times": {"this_property": ["Choice of a supercell: 3 s on 16 vCPUs (Intel Xeon).", "r²SCAN single point (28 atoms, 400 k-points): 3.5 min on 4 vCPUs (Intel Xeon Platinum 8175M).", "r²SCAN single point, 7 runs: from 29 s (28 atoms, 400 k-points) to 4.8 min (56 atoms, 200 k-points) on 16 vCPUs (AMD EPYC), summing to 17 min.", "r²SCAN relaxation in a fixed cell, 13 runs (56 atoms, 25 k-points): from 30 s (5 steps) to 1.8 min (8 steps) on 16 vCPUs, summing to 15 min.", "Together these used 9.0 vCPU-hours.", "Its runs, timed or not, include those on the perfect crystal, but not any shared ones behind its elements' energies and its competing phases."]}}